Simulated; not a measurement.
{"series": "On α-AlF₃(01-12) at its sixfold site, Si(CH₃)₃L hands one L to one Al atom, and leaves with one of the surface's halogen atoms", "what_changes": "the ligand L", "about": "These values are gathered from the members' own records, and the series may have further members that aren't given here. A pair of members is compared in the methods that have both. The methods disagree on it if two put it in opposite orders, each by more than any stated margin, and it's otherwise too close to tell if one is within that margin. Signs are counted likewise. A percentage is null where the mean size is within the margin. Agreement between methods doesn't show that they're right.", "quantities": [{"quantity": "the adsorption energy, in eV", "methods_and_checks": ["A model of a step in thermal atomic layer etching. Materials and reagents are varied systematically, so this pair needn't be a known or workable etch. A star marks what is bound to the surface. Each gas is the one written molecule, though some would condense or form dimers, as those of Al and Ga do strongly. Plane-wave PAW DFT on slabs in the DFT code, with no zero-point terms. A learned potential proposed the structures, r²SCAN+rVV10 converged them, and any other method is a single point on those. This sort missed our check against the temperatures at which chlorosilanes begin to exchange Cl for F on fluoride powders, which tests only an order. Over 14 cases, the path's highest point over the free reagent in r²SCAN+rVV10 put 16 of 22 like pairs (73%) in the measured order, where the mark was 75% and chance gives 50%. No other reagent or sort of surface was tested. Si(CH₃)₄, which doesn't react, lay above SiCl₄ on 5 of the 5 fluorides that have both values, where the mark was 5 of 6. No single step's measured barrier was found. RPBE has no dispersion term, so can put a state that dispersion binds, as it does a large adsorbed molecule, far too high. The methods' agreement is therefore also counted without it. A search with twice the effort and another seed led DFT to a highest saddle or a product over 0.1 eV lower in 8 of 28 repeated cases (by up to 1.19 eV), and to another sort of outcome in 3. On bare oxides alone, it found a lower one in 4 of 7. "], "members": [{"member": "CH₃", "note": "F* + Si(CH₃)₄ → CH₃* + SiF(CH₃)₃. Its own record lists a doubt.", "r²SCAN+rVV10": -0.93, "HSE06-D3(BJ)": -0.89, "rev-vdW-DF2": -0.74, "RPBE": 0.12, "ωB97M-V": -0.89}, {"member": "Cl", "note": "F* + SiCl(CH₃)₃ → Cl* + SiF(CH₃)₃. Its own record lists a doubt.", "r²SCAN+rVV10": -1.15, "HSE06-D3(BJ)": -1.09, "rev-vdW-DF2": -0.98, "RPBE": -0.04, "ωB97M-V": -1.13}, {"member": "NMe₂", "note": "F* + Si(CH₃)₃(NMe₂) → NMe₂* + SiF(CH₃)₃. NMe₂ is dimethylamide. Its own record lists a doubt.", "r²SCAN+rVV10": -1.56, "HSE06-D3(BJ)": -1.34, "rev-vdW-DF2": -1.19, "RPBE": 0.55, "ωB97M-V": -1.56}], "agreement": {"margin": 0.03, "all methods but RPBE": {"on_each_member's_sign": {"agree": 3, "disagree": 0}, "on_each_pair's_order": {"agree": 3, "disagree": 0}}, "all methods": {"on_each_member's_sign": {"agree": 1, "disagree": 2}, "on_each_pair's_order": {"agree": 1, "disagree": 2}}, "HSE06-D3(BJ) against r²SCAN+rVV10": {"on_each_member's_sign": {"agree": 3, "disagree": 0}, "on_each_pair's_order": {"agree": 3, "disagree": 0}, "mean_difference": 0.107, "mean_absolute_difference_as_percent_of_the_mean_size": 8.8, "mean_absolute_difference_in_changes_between_members_as_percent_of_their_mean_size": 28.6}, "rev-vdW-DF2 against r²SCAN+rVV10": {"on_each_member's_sign": {"agree": 3, "disagree": 0}, "on_each_pair's_order": {"agree": 3, "disagree": 0}, "mean_difference": 0.243, "mean_absolute_difference_as_percent_of_the_mean_size": 20.1, "mean_absolute_difference_in_changes_between_members_as_percent_of_their_mean_size": 31.7}, "ωB97M-V against r²SCAN+rVV10": {"on_each_member's_sign": {"agree": 3, "disagree": 0}, "on_each_pair's_order": {"agree": 3, "disagree": 0}, "mean_difference": 0.02, "mean_absolute_difference_as_percent_of_the_mean_size": 1.6, "mean_absolute_difference_in_changes_between_members_as_percent_of_their_mean_size": 6.3}, "RPBE against r²SCAN+rVV10": {"on_each_member's_sign": {"agree": 1, "disagree": 2}, "on_each_pair's_order": {"agree": 1, "disagree": 2}, "mean_difference": 1.42, "mean_absolute_difference_as_percent_of_the_mean_size": 117.3, "mean_absolute_difference_in_changes_between_members_as_percent_of_their_mean_size": 168.3}}}, {"quantity": "the reaction energy, in eV", "methods_and_checks": ["A model of a step in thermal atomic layer etching. Materials and reagents are varied systematically, so this pair needn't be a known or workable etch. A star marks what is bound to the surface. Each gas is the one written molecule, though some would condense or form dimers, as those of Al and Ga do strongly. Plane-wave PAW DFT on slabs in the DFT code, with no zero-point terms. A learned potential proposed the structures, r²SCAN+rVV10 converged them, and any other method is a single point on those. This sort missed our check against the temperatures at which chlorosilanes begin to exchange Cl for F on fluoride powders, which tests only an order. Over 14 cases, the path's highest point over the free reagent in r²SCAN+rVV10 put 16 of 22 like pairs (73%) in the measured order, where the mark was 75% and chance gives 50%. No other reagent or sort of surface was tested. Si(CH₃)₄, which doesn't react, lay above SiCl₄ on 5 of the 5 fluorides that have both values, where the mark was 5 of 6. No single step's measured barrier was found. RPBE has no dispersion term, so can put a state that dispersion binds, as it does a large adsorbed molecule, far too high. The methods' agreement is therefore also counted without it. A search with twice the effort and another seed led DFT to a highest saddle or a product over 0.1 eV lower in 8 of 28 repeated cases (by up to 1.19 eV), and to another sort of outcome in 3. On bare oxides alone, it found a lower one in 4 of 7. "], "members": [{"member": "CH₃", "note": "F* + Si(CH₃)₄ → CH₃* + SiF(CH₃)₃. The surface after is in the lowest form that was found with the ligand on that atom, and not the path's own. Its own record lists a doubt.", "r²SCAN+rVV10": 0.47, "rev-vdW-DF2": 0.42, "RPBE": 0.48, "HSE06-D3(BJ)": 0.44, "ωB97M-V": 0.42}, {"member": "Cl", "note": "F* + SiCl(CH₃)₃ → Cl* + SiF(CH₃)₃. The surface after is in the lowest form that was found with the ligand on that atom, and not the path's own. Its own record lists a doubt.", "r²SCAN+rVV10": -0.04, "rev-vdW-DF2": -0.01, "RPBE": 0.07, "HSE06-D3(BJ)": -0.05, "ωB97M-V": -0.07}, {"member": "NMe₂", "note": "F* + Si(CH₃)₃(NMe₂) → NMe₂* + SiF(CH₃)₃. NMe₂ is dimethylamide. The surface after is in the lowest form that was found with the ligand on that atom, and not the path's own. Its own record lists a doubt.", "r²SCAN+rVV10": 0.0, "rev-vdW-DF2": 0.08, "RPBE": 0.52, "HSE06-D3(BJ)": 0.11, "ωB97M-V": 0.08}], "agreement": {"margin": 0.03, "all methods but RPBE": {"on_each_member's_sign": {"agree": 1, "disagree": 0, "too_close_to_tell": 2}, "on_each_pair's_order": {"agree": 3, "disagree": 0}}, "all methods": {"on_each_member's_sign": {"agree": 1, "disagree": 1, "too_close_to_tell": 1}, "on_each_pair's_order": {"agree": 2, "disagree": 1}}, "rev-vdW-DF2 against r²SCAN+rVV10": {"on_each_member's_sign": {"agree": 1, "disagree": 0, "too_close_to_tell": 2}, "on_each_pair's_order": {"agree": 3, "disagree": 0}, "mean_difference": 0.02, "mean_absolute_difference_as_percent_of_the_mean_size": 31.4, "mean_absolute_difference_in_changes_between_members_as_percent_of_their_mean_size": 25.5}, "HSE06-D3(BJ) against r²SCAN+rVV10": {"on_each_member's_sign": {"agree": 2, "disagree": 0, "too_close_to_tell": 1}, "on_each_pair's_order": {"agree": 3, "disagree": 0}, "mean_difference": 0.0233, "mean_absolute_difference_as_percent_of_the_mean_size": 29.4, "mean_absolute_difference_in_changes_between_members_as_percent_of_their_mean_size": 27.5}, "ωB97M-V against r²SCAN+rVV10": {"on_each_member's_sign": {"agree": 2, "disagree": 0, "too_close_to_tell": 1}, "on_each_pair's_order": {"agree": 3, "disagree": 0}, "mean_difference": 0.0, "mean_absolute_difference_as_percent_of_the_mean_size": 31.4, "mean_absolute_difference_in_changes_between_members_as_percent_of_their_mean_size": 25.5}, "RPBE against r²SCAN+rVV10": {"on_each_member's_sign": {"agree": 1, "disagree": 1, "too_close_to_tell": 1}, "on_each_pair's_order": {"agree": 2, "disagree": 1}, "mean_difference": 0.213, "mean_absolute_difference_as_percent_of_the_mean_size": 125.5, "mean_absolute_difference_in_changes_between_members_as_percent_of_their_mean_size": 100.0}}}]}